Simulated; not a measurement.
{"formula": "CaGeSiO5", "space_group": "C2/c", "property": "electric field gradients and quadrupole couplings", "method": {"name": "r²SCAN", "program": "dft", "known_error": "In our tests on 74 crystals, 83 quadrupole couplings of various elements lay typically 10% from the measured ones, and within 25% four times in five, though small ones can be far off."}, "notes": ["The gradients are for atoms at rest. Vzz is the tensor's principal value of largest size. A coupling is the size of eQVzz/h, for the isotope's tabulated quadrupole moment Q (Stone, IAEA, INDC(NDS)-0833, 2021). A site's number counts its element's sites in the structure's order.", "The remaining notes are on the crystal's structure and ground state.", "The gap in r²SCAN is typically 20 to 30% too narrow, by our tests."], "values": {"sites": {"Ca": {"Vzz_1e21_V_per_m2": 5.69, "asymmetry": 0.51, "isotope": "43Ca", "quadrupole_coupling_size_MHz": 5.62, "highest_NQR_line_MHz": 1.17}, "Ge": {"Vzz_1e21_V_per_m2": -12.4, "asymmetry": 0.17, "isotope": "73Ge", "quadrupole_coupling_size_MHz": 58.5, "highest_NQR_line_MHz": 9.74}, "Si": {"Vzz_1e21_V_per_m2": -0.97, "asymmetry": 0.1}, "O1": {"Vzz_1e21_V_per_m2": 12.6, "asymmetry": 0.51, "Vzz_axis": "along c", "isotope": "17O", "quadrupole_coupling_size_MHz": 7.82, "highest_NQR_line_MHz": 2.24}, "O2": {"Vzz_1e21_V_per_m2": 7.52, "asymmetry": 0.31, "Vzz_axis": "at 29° to its shortest bond (to Si)", "isotope": "17O", "quadrupole_coupling_size_MHz": 4.66, "highest_NQR_line_MHz": 1.37}, "O3": {"Vzz_1e21_V_per_m2": 8.3, "asymmetry": 0.26, "Vzz_axis": "at 21° to its shortest bond (to Si)", "isotope": "17O", "quadrupole_coupling_size_MHz": 5.14, "highest_NQR_line_MHz": 1.52}}}, "structure": {"cell": {"a": 6.483, "b": 8.606, "c": 6.767, "beta": 113.52}, "sites": [["Ca", "4e", 0, 0.3326, 0.25], ["Ge", "4a", 0, 0, 0], ["Si", "4e", 0, 0.6843, 0.25], ["O", "4e", 0, 0.0714, 0.25], ["O", "8f", 0.1014, 0.2063, 0.6121], ["O", "8f", 0.1887, 0.433, 0.9148]], "relaxed_in": "r²SCAN", "starting_structure": "a calculated one from the Open Quantum Materials Database"}, "ground_state": {"method": "r²SCAN", "program": "dft", "energy_above_hull_meV_per_atom": 0, "magnetic_order": "none"}, "notes_on_the_results": {"notes": ["By Löwdin's projections, O1's p orbital along the axis of Vzz holds 1.49 electrons, and the two across it 1.80 each on average; O2's p orbital along the axis of Vzz holds 1.58 electrons, and the two across it 1.77 each on average; O3's p orbital along the axis of Vzz holds 1.57 electrons, and the two across it 1.78 each on average. These counts move charge from anions to cations, so they compare only between sites with like neighbours, and to about 0.03 electron. In our tests such counts followed large changes of a gradient, but not always those of about 10%."]}, "run_times": {"this_property": ["r²SCAN single point with electric field gradients (16 atoms, 245 k-points): 6 s on 16 vCPUs (AMD EPYC).", "r²SCAN single point (16 atoms, 245 k-points): 8 s on 16 vCPUs (AMD EPYC).", "Together these used 3.7 vCPU-minutes."]}}